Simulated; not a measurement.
{"series": "Core levels of the products of the adsorption of MeSO3H on TiN(111)", "what_changes": "how the surface is ended", "about": "These values are gathered from the members' own records, and the series may have further members that aren't given here. A pair of members is compared in the methods that have both. The methods disagree on it if two put it in opposite orders, each by more than any stated margin, and it's otherwise too close to tell if one is within that margin. Signs are counted likewise. A percentage is null where the mean size is within the margin. Agreement between methods doesn't show that they're right.", "quantities": [{"quantity": "S 2p3/2 binding energy from the Fermi level, in eV", "methods_and_checks": ["Plane-wave PAW DFT in VASP 6.6.1, as the difference of total energies with and without a core hole, corrected on a surface for the hole's periodic images. Each functional takes the same structure, which r²SCAN+rVV10 in our DFT code relaxed, mostly from a learned potential's proposal. Each element's binding energies are tied to one measured line, so the functionals' agreement on their size shows little, and it's their changes between members that test them. The runs have a frozen core, and on our test molecules r²SCAN's 2p shifts of Al, Si, P and S were on average 6 to 7% larger than all-electron PySCF's, by up to 0.6 eV, and some metals' were off by as large a share or more. A small shift whose initial- and final-state parts nearly cancel can be off by a larger one. A member with unlike atoms of an element gives the sort that its note names. Unless the quantity names an element, that atom can be of another element from one member to the next, as the one that binds comes first. Outside metals each face has its own zero, its vacuum level, so a change of binding energy between faces includes that of their potentials, and spectra wouldn't show it as it stands. Members can differ in their site and coverage, and their own records have the known errors."], "members": [{"member": "TiN(111), with a full layer of NH in the places of the next N", "note": "2p3/2 of S in CH3O3S (which has no bond to the surface), bonded to 3 O and C; its own record has a doubt; its sort is unchecked against measurements. With a hole in every cell the work function is under 2 eV, so the species probably draws too many electrons.", "r²SCAN": 168.0, "RPBE": 167.72, "PBEsol": 167.62}, {"member": "TiN(111), with a full layer of O in the places of the next N, and H on one O in three", "note": "2p3/2 of S in CH3O3S (which has no bond to the surface), bonded to 3 O and C; its own record has a doubt; its sort is unchecked against measurements. With a hole in every cell the work function is under 2 eV, so the species probably draws too many electrons.", "r²SCAN": 168.54, "RPBE": 168.3, "PBEsol": 168.17}], "agreement": {"margin": 0.1, "all methods": {"on_each_member's_sign": {"agree": 2, "disagree": 0}, "on_each_pair's_order": {"agree": 1, "disagree": 0}}, "RPBE against r²SCAN": {"on_each_member's_sign": {"agree": 2, "disagree": 0}, "on_each_pair's_order": {"agree": 1, "disagree": 0}, "mean_difference": -0.26, "mean_absolute_difference_as_percent_of_the_mean_size": 0.2, "mean_absolute_difference_in_changes_between_members_as_percent_of_their_mean_size": 7.4}, "PBEsol against r²SCAN": {"on_each_member's_sign": {"agree": 2, "disagree": 0}, "on_each_pair's_order": {"agree": 1, "disagree": 0}, "mean_difference": -0.375, "mean_absolute_difference_as_percent_of_the_mean_size": 0.2, "mean_absolute_difference_in_changes_between_members_as_percent_of_their_mean_size": 1.9}}}, {"quantity": "shift from free MeSO3H's S bonded to 3 O and C, in eV", "methods_and_checks": ["Plane-wave PAW DFT in VASP 6.6.1, as the difference of total energies with and without a core hole, corrected on a surface for the hole's periodic images. Each functional takes the same structure, which r²SCAN+rVV10 in our DFT code relaxed, mostly from a learned potential's proposal. Each element's binding energies are tied to one measured line, so the functionals' agreement on their size shows little, and it's their changes between members that test them. The runs have a frozen core, and on our test molecules r²SCAN's 2p shifts of Al, Si, P and S were on average 6 to 7% larger than all-electron PySCF's, by up to 0.6 eV, and some metals' were off by as large a share or more. A small shift whose initial- and final-state parts nearly cancel can be off by a larger one. A member with unlike atoms of an element gives the sort that its note names. Unless the quantity names an element, that atom can be of another element from one member to the next, as the one that binds comes first. Outside metals each face has its own zero, its vacuum level, so a change of binding energy between faces includes that of their potentials, and spectra wouldn't show it as it stands. Members can differ in their site and coverage, and their own records have the known errors."], "members": [{"member": "TiN(111), with a full layer of NH in the places of the next N", "note": "2p3/2 of S in CH3O3S (which has no bond to the surface), bonded to 3 O and C; counted from free MeSO3H's S bonded to 3 O and C; its own record has a doubt; its sort is unchecked against measurements. With a hole in every cell the work function is under 2 eV, so the species probably draws too many electrons.", "r²SCAN": -4.44, "RPBE": -4.42, "PBEsol": -4.38}, {"member": "TiN(111), with a full layer of O in the places of the next N, and H on one O in three", "note": "2p3/2 of S in CH3O3S (which has no bond to the surface), bonded to 3 O and C; counted from free MeSO3H's S bonded to 3 O and C; its own record has a doubt; its sort is unchecked against measurements. With a hole in every cell the work function is under 2 eV, so the species probably draws too many electrons.", "r²SCAN": -2.85, "RPBE": -2.88, "PBEsol": -2.82}], "agreement": {"margin": 0.1, "all methods": {"on_each_member's_sign": {"agree": 2, "disagree": 0}, "on_each_pair's_order": {"agree": 1, "disagree": 0}}, "RPBE against r²SCAN": {"on_each_member's_sign": {"agree": 2, "disagree": 0}, "on_each_pair's_order": {"agree": 1, "disagree": 0}, "mean_difference": -0.005, "mean_absolute_difference_as_percent_of_the_mean_size": 0.7, "mean_absolute_difference_in_changes_between_members_as_percent_of_their_mean_size": 3.1}, "PBEsol against r²SCAN": {"on_each_member's_sign": {"agree": 2, "disagree": 0}, "on_each_pair's_order": {"agree": 1, "disagree": 0}, "mean_difference": 0.045, "mean_absolute_difference_as_percent_of_the_mean_size": 1.2, "mean_absolute_difference_in_changes_between_members_as_percent_of_their_mean_size": 1.9}}}, {"quantity": "O 1s binding energy from the Fermi level, in eV", "methods_and_checks": ["Plane-wave PAW DFT in VASP 6.6.1, as the difference of total energies with and without a core hole, corrected on a surface for the hole's periodic images. Each functional takes the same structure, which r²SCAN+rVV10 in our DFT code relaxed, mostly from a learned potential's proposal. Each element's binding energies are tied to one measured line, so the functionals' agreement on their size shows little, and it's their changes between members that test them. The runs have a frozen core, and on our test molecules r²SCAN's 2p shifts of Al, Si, P and S were on average 6 to 7% larger than all-electron PySCF's, by up to 0.6 eV, and some metals' were off by as large a share or more. A small shift whose initial- and final-state parts nearly cancel can be off by a larger one. A member with unlike atoms of an element gives the sort that its note names. Unless the quantity names an element, that atom can be of another element from one member to the next, as the one that binds comes first. Outside metals each face has its own zero, its vacuum level, so a change of binding energy between faces includes that of their potentials, and spectra wouldn't show it as it stands. Members can differ in their site and coverage, and their own records have the known errors."], "members": [{"member": "TiN(111), with a full layer of NH in the places of the next N", "note": "1s of O in CH3O3S (which has no bond to the surface), bonded to S; its own record has a doubt; its sort is unchecked against measurements. With a hole in every cell the work function is under 2 eV, so the species probably draws too many electrons.", "r²SCAN": 531.45, "RPBE": 531.39, "PBEsol": 531.5}, {"member": "TiN(111), with a full layer of O in the places of the next N, and H on one O in three", "note": "1s of O in CH3O3S (which has no bond to the surface), bonded to S; its own record has a doubt; its sort is unchecked against measurements. With a hole in every cell the work function is under 2 eV, so the species probably draws too many electrons.", "r²SCAN": 531.99, "RPBE": 531.99, "PBEsol": 532.05}], "agreement": {"margin": 0.1, "all methods": {"on_each_member's_sign": {"agree": 2, "disagree": 0}, "on_each_pair's_order": {"agree": 1, "disagree": 0}}, "RPBE against r²SCAN": {"on_each_member's_sign": {"agree": 2, "disagree": 0}, "on_each_pair's_order": {"agree": 1, "disagree": 0}, "mean_difference": -0.03, "mean_absolute_difference_as_percent_of_the_mean_size": 0.0, "mean_absolute_difference_in_changes_between_members_as_percent_of_their_mean_size": 11.1}, "PBEsol against r²SCAN": {"on_each_member's_sign": {"agree": 2, "disagree": 0}, "on_each_pair's_order": {"agree": 1, "disagree": 0}, "mean_difference": 0.055, "mean_absolute_difference_as_percent_of_the_mean_size": 0.0, "mean_absolute_difference_in_changes_between_members_as_percent_of_their_mean_size": 1.9}}}, {"quantity": "shift from free MeSO3H's O bonded to S, in eV", "methods_and_checks": ["Plane-wave PAW DFT in VASP 6.6.1, as the difference of total energies with and without a core hole, corrected on a surface for the hole's periodic images. Each functional takes the same structure, which r²SCAN+rVV10 in our DFT code relaxed, mostly from a learned potential's proposal. Each element's binding energies are tied to one measured line, so the functionals' agreement on their size shows little, and it's their changes between members that test them. The runs have a frozen core, and on our test molecules r²SCAN's 2p shifts of Al, Si, P and S were on average 6 to 7% larger than all-electron PySCF's, by up to 0.6 eV, and some metals' were off by as large a share or more. A small shift whose initial- and final-state parts nearly cancel can be off by a larger one. A member with unlike atoms of an element gives the sort that its note names. Unless the quantity names an element, that atom can be of another element from one member to the next, as the one that binds comes first. Outside metals each face has its own zero, its vacuum level, so a change of binding energy between faces includes that of their potentials, and spectra wouldn't show it as it stands. Members can differ in their site and coverage, and their own records have the known errors."], "members": [{"member": "TiN(111), with a full layer of NH in the places of the next N", "note": "1s of O in CH3O3S (which has no bond to the surface), bonded to S; counted from free MeSO3H's O bonded to S; its own record has a doubt; its sort is unchecked against measurements. With a hole in every cell the work function is under 2 eV, so the species probably draws too many electrons.", "r²SCAN": -4.56, "RPBE": -4.55, "PBEsol": -4.48}, {"member": "TiN(111), with a full layer of O in the places of the next N, and H on one O in three", "note": "1s of O in CH3O3S (which has no bond to the surface), bonded to S; counted from free MeSO3H's O bonded to S; its own record has a doubt; its sort is unchecked against measurements. With a hole in every cell the work function is under 2 eV, so the species probably draws too many electrons.", "r²SCAN": -2.97, "RPBE": -2.99, "PBEsol": -2.91}], "agreement": {"margin": 0.1, "all methods": {"on_each_member's_sign": {"agree": 2, "disagree": 0}, "on_each_pair's_order": {"agree": 1, "disagree": 0}}, "RPBE against r²SCAN": {"on_each_member's_sign": {"agree": 2, "disagree": 0}, "on_each_pair's_order": {"agree": 1, "disagree": 0}, "mean_difference": -0.005, "mean_absolute_difference_as_percent_of_the_mean_size": 0.4, "mean_absolute_difference_in_changes_between_members_as_percent_of_their_mean_size": 1.9}, "PBEsol against r²SCAN": {"on_each_member's_sign": {"agree": 2, "disagree": 0}, "on_each_pair's_order": {"agree": 1, "disagree": 0}, "mean_difference": 0.07, "mean_absolute_difference_as_percent_of_the_mean_size": 1.9, "mean_absolute_difference_in_changes_between_members_as_percent_of_their_mean_size": 1.3}}}, {"quantity": "C 1s binding energy from the Fermi level, in eV", "methods_and_checks": ["Plane-wave PAW DFT in VASP 6.6.1, as the difference of total energies with and without a core hole, corrected on a surface for the hole's periodic images. Each functional takes the same structure, which r²SCAN+rVV10 in our DFT code relaxed, mostly from a learned potential's proposal. Each element's binding energies are tied to one measured line, so the functionals' agreement on their size shows little, and it's their changes between members that test them. The runs have a frozen core, and on our test molecules r²SCAN's 2p shifts of Al, Si, P and S were on average 6 to 7% larger than all-electron PySCF's, by up to 0.6 eV, and some metals' were off by as large a share or more. A small shift whose initial- and final-state parts nearly cancel can be off by a larger one. A member with unlike atoms of an element gives the sort that its note names. Unless the quantity names an element, that atom can be of another element from one member to the next, as the one that binds comes first. Outside metals each face has its own zero, its vacuum level, so a change of binding energy between faces includes that of their potentials, and spectra wouldn't show it as it stands. Members can differ in their site and coverage, and their own records have the known errors."], "members": [{"member": "TiN(111), with a full layer of NH in the places of the next N", "note": "1s of C in CH3O3S (which has no bond to the surface), bonded to 3 H and S; its own record has a doubt; its sort is unchecked against measurements. With a hole in every cell the work function is under 2 eV, so the species probably draws too many electrons.", "r²SCAN": 286.25, "RPBE": 285.98, "PBEsol": 286.1}, {"member": "TiN(111), with a full layer of O in the places of the next N, and H on one O in three", "note": "1s of C in CH3O3S (which has no bond to the surface), bonded to 3 H and S; its own record has a doubt; its sort is unchecked against measurements. With a hole in every cell the work function is under 2 eV, so the species probably draws too many electrons.", "r²SCAN": 286.59, "RPBE": 286.35, "PBEsol": 286.42}], "agreement": {"margin": 0.1, "all methods": {"on_each_member's_sign": {"agree": 2, "disagree": 0}, "on_each_pair's_order": {"agree": 1, "disagree": 0}}, "RPBE against r²SCAN": {"on_each_member's_sign": {"agree": 2, "disagree": 0}, "on_each_pair's_order": {"agree": 1, "disagree": 0}, "mean_difference": -0.255, "mean_absolute_difference_as_percent_of_the_mean_size": 0.1, "mean_absolute_difference_in_changes_between_members_as_percent_of_their_mean_size": 8.8}, "PBEsol against r²SCAN": {"on_each_member's_sign": {"agree": 2, "disagree": 0}, "on_each_pair's_order": {"agree": 1, "disagree": 0}, "mean_difference": -0.16, "mean_absolute_difference_as_percent_of_the_mean_size": 0.1, "mean_absolute_difference_in_changes_between_members_as_percent_of_their_mean_size": 5.9}}}, {"quantity": "shift from free MeSO3H's C bonded to 3 H and S, in eV", "methods_and_checks": ["Plane-wave PAW DFT in VASP 6.6.1, as the difference of total energies with and without a core hole, corrected on a surface for the hole's periodic images. Each functional takes the same structure, which r²SCAN+rVV10 in our DFT code relaxed, mostly from a learned potential's proposal. Each element's binding energies are tied to one measured line, so the functionals' agreement on their size shows little, and it's their changes between members that test them. The runs have a frozen core, and on our test molecules r²SCAN's 2p shifts of Al, Si, P and S were on average 6 to 7% larger than all-electron PySCF's, by up to 0.6 eV, and some metals' were off by as large a share or more. A small shift whose initial- and final-state parts nearly cancel can be off by a larger one. A member with unlike atoms of an element gives the sort that its note names. Unless the quantity names an element, that atom can be of another element from one member to the next, as the one that binds comes first. Outside metals each face has its own zero, its vacuum level, so a change of binding energy between faces includes that of their potentials, and spectra wouldn't show it as it stands. Members can differ in their site and coverage, and their own records have the known errors."], "members": [{"member": "TiN(111), with a full layer of NH in the places of the next N", "note": "1s of C in CH3O3S (which has no bond to the surface), bonded to 3 H and S; counted from free MeSO3H's C bonded to 3 H and S; its own record has a doubt; its sort is unchecked against measurements. With a hole in every cell the work function is under 2 eV, so the species probably draws too many electrons.", "r²SCAN": -3.44, "RPBE": -3.64, "PBEsol": -3.46}, {"member": "TiN(111), with a full layer of O in the places of the next N, and H on one O in three", "note": "1s of C in CH3O3S (which has no bond to the surface), bonded to 3 H and S; counted from free MeSO3H's C bonded to 3 H and S; its own record has a doubt; its sort is unchecked against measurements. With a hole in every cell the work function is under 2 eV, so the species probably draws too many electrons.", "r²SCAN": -2.06, "RPBE": -2.31, "PBEsol": -2.12}], "agreement": {"margin": 0.1, "all methods": {"on_each_member's_sign": {"agree": 2, "disagree": 0}, "on_each_pair's_order": {"agree": 1, "disagree": 0}}, "RPBE against r²SCAN": {"on_each_member's_sign": {"agree": 2, "disagree": 0}, "on_each_pair's_order": {"agree": 1, "disagree": 0}, "mean_difference": -0.225, "mean_absolute_difference_as_percent_of_the_mean_size": 8.2, "mean_absolute_difference_in_changes_between_members_as_percent_of_their_mean_size": 3.6}, "PBEsol against r²SCAN": {"on_each_member's_sign": {"agree": 2, "disagree": 0}, "on_each_pair's_order": {"agree": 1, "disagree": 0}, "mean_difference": -0.04, "mean_absolute_difference_as_percent_of_the_mean_size": 1.5, "mean_absolute_difference_in_changes_between_members_as_percent_of_their_mean_size": 2.9}}}]}